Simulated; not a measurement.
{"formula": "Cs2KAm2Si4O14", "space_group": "Cmmm", "property": "electric field gradients and quadrupole couplings", "method": {"name": "r²SCAN", "program": "dft", "known_error": "In our tests on 74 crystals, none a known magnet or with a U, 83 quadrupole couplings lay typically 10% from the measured ones, but small ones can be far off, and in four salts with nearly degenerate d orbitals Fe's Mössbauer splittings were mostly 1.6 to 3 times too large."}, "notes": ["The gradients are for atoms at rest. Vzz is the tensor's principal value of largest size. A coupling is the size of eQVzz/h, for the isotope's tabulated quadrupole moment Q (Stone, IAEA, INDC(NDS)-0833, 2021). A site's number counts its element's sites in the structure's order.", "Spin–orbit coupling is left out, which can move the gradients at and beside Am. In our tests it moved some heavy elements' by next to nothing, and Bi's in Bi₂Se₃ by over half.", "The gradients are those of the magnetic state, whose order, uneven filling of the orbitals or slight distortion can give a site a gradient or an asymmetry that the structure's symmetry forbids. Where it makes a site's atoms differ, the largest is given. An NQR line leaves out the hyperfine field of that order, which would split it.", "The remaining notes are on the crystal's structure and ground state.", "Nearly all the compounds of Am from which the hull is built are copies of like elements' compounds, so a missing competing phase is likelier than usual.", "A partly filled 5f shell has several states in r²SCAN, and a calculation can end in one that is up to 0.1 eV per atom above the lowest, with another gap and another ranking of the magnetic orders. In our tests against measurement, r²SCAN bound trivalent americium too weakly, by about 0.8 eV for each Am atom, and tetravalent by 0.4. So it can make americium divalent where it really isn't.", "r²SCAN can give a metal moments that are too large, or that the real one lacks, and can choose the wrong order."], "caution": "Some of these results are doubtful; see the notes after them.", "values": {"sites": {"Cs": {"Vzz_1e21_V_per_m2": -4.81, "asymmetry": 0.14, "isotope": "133Cs", "quadrupole_coupling_size_MHz": 0.399, "highest_NQR_line_MHz": 0.085}, "K": {"Vzz_1e21_V_per_m2": 1.08, "asymmetry": 0.85, "Vzz_axis": "along c", "isotope": "39K", "quadrupole_coupling_size_MHz": 1.57, "highest_NQR_line_MHz": 0.874}, "Am": {"Vzz_1e21_V_per_m2": null}, "Si": {"Vzz_1e21_V_per_m2": 2.37, "asymmetry": 0.93}, "O1": {"Vzz_1e21_V_per_m2": 8.3, "asymmetry": 0.16, "isotope": "17O", "quadrupole_coupling_size_MHz": 5.14, "highest_NQR_line_MHz": 1.53}, "O2": {"Vzz_1e21_V_per_m2": 5.4, "asymmetry": 0.34, "isotope": "17O", "quadrupole_coupling_size_MHz": 3.34, "highest_NQR_line_MHz": 0.98}, "O3": {"Vzz_1e21_V_per_m2": 9.46, "asymmetry": 0.02, "isotope": "17O", "quadrupole_coupling_size_MHz": 5.85, "highest_NQR_line_MHz": 1.76}, "O4": {"Vzz_1e21_V_per_m2": 5.38, "asymmetry": 0.21, "isotope": "17O", "quadrupole_coupling_size_MHz": 3.33, "highest_NQR_line_MHz": 0.991}}}, "structure": {"cell": {"a": 8.411, "b": 11.658, "c": 7.544}, "sites": [["Cs", "4i", 0, 0.2804, 0], ["K", "2c", 0.5, 0, 0.5], ["Am", "4f", 0.25, 0.25, 0.5], ["Si", "8o", 0.1926, 0, 0.2084], ["O", "4g", 0.2491, 0, 0], ["O", "4j", 0, 0.2474, 0.5], ["O", "4k", 0, 0, 0.2103], ["O", "16r", 0.2356, 0.3849, 0.2948]], "relaxed_in": "r²SCAN", "starting_structure": "a guess, made by putting other elements into another crystal's structure, with its cell estimated from like compounds, by learned potentials and a fit to DFT's volumes"}, "ground_state": {"method": "r²SCAN", "program": "dft", "energy_above_hull_meV_per_atom": 2, "magnetic_order": "ferromagnetic", "kind_of_order_is_decided_in_this_method": false}, "notes_on_the_results": {"notes": ["In 10²¹ V/m², Vzz comes out as +16.1 (asymmetry 0.28) at Am. That isn't given as a value, since the f shell may be partly filled, and this calculation can't be relied on for which of its orbitals are filled.", "At Cs, Si, O1, O2, O3 and O4, a coarser mesh of k-points may change the gradient by up to a quarter, or by 0.04 × 10²¹ V/m² where it is small.", "Where the asymmetry is near 1, Vzz's sign and axis say little.", "The remaining notes are on the crystal's structure and ground state.", "The ground state's moments on americium are the spins alone, without the orbital moments that spin–orbit coupling brings. The real moments on americium, and their order, may be quite different, or they may vanish.", "The magnetic order is undecided, since the lowest states are too close to rank with confidence.", "r²SCAN puts the filled 5f levels of americium too high and the empty ones too low, which can close a gap, and then makes its magnetic order unreliable. Such salts are usually insulators, so the real crystal may well have a gap.", "Spin–orbit coupling takes the ground state's density of states at the Fermi level from 0.03 to 0.00 per eV per atom."]}, "run_times": {"this_property": ["r²SCAN single point with electric field gradients, 2 runs (23 atoms, spin-polarised): 51 s (240 k-points) and 3.3 min (576 k-points) on 16 vCPUs (Intel Xeon)."]}}